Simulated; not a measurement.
{"formula": "Li2GeTeO6", "space_group": "R3", "property": "Bader charges", "method": {"name": "r²SCAN, with Bader's analysis of the density", "program": "our DFT code", "known_error": "In our tests on over 100 crystals, our DFT code's and VASP's mean charges of an element differed by 0.01 e in the median, and by about 0.3 e at most, in perchlorates, where our DFT code's match a calculation with all the electrons."}, "notes": ["A Bader charge is not an oxidation state: in a salt it's usually smaller, and in an alloy it also counts how the atoms share the space.", "Our own script averages the atoms' charges, and gives any maximum of the density on a bond between two like atoms of a non-metal or metalloid to those atoms.", "The values leave out spin–orbit coupling.", "The remaining notes are on the crystal's structure and ground state.", "The gap in r²SCAN is typically 20 to 30% too narrow, by our tests."], "values": {"mean_charges_e": {"Li": 0.92, "Ge": 2.52, "Te": 3.41, "O": -1.29}, "mean_basin_volumes_Å3": {"Li": 3.2, "Ge": 6.1, "Te": 8.5, "O": 13.8}}, "structure": {"cell": {"a": 5.011, "c": 14.324}, "sites": [["Li", "3a", 0, 0, 0], ["Li", "3a", 0, 0, 0.2652], ["Ge", "3a", 0, 0, 0.4708], ["Te", "3a", 0, 0, 0.7905], ["O", "9b", 0.0147, 0.6395, 0.0552], ["O", "9b", 0.039, 0.3397, 0.5377]], "relaxed_in": "r²SCAN", "starting_structure": "a calculated one from the Materials Project"}, "ground_state": {"method": "r²SCAN", "program": "our DFT code", "energy_above_hull_meV_per_atom": 0, "magnetic_order": "none"}, "run_times": {"this_property": ["Our DFT code, r²SCAN single point with Bader charges (10 atoms, 432 k-points): 26 s on 4 vCPUs (Intel Xeon)."]}}